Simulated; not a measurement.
{"formula": "MgNbRuRh", "space_group": "F-43m", "property": "orbital make-up of the electronic states", "method": {"name": "r²SCAN, with Löwdin's projections of the states", "program": "our DFT code", "known_error": "In our tests on 61 crystals, our DFT code and VASP agreed within 0.05 eV on a centre and 1 point on a share nine times in ten, but another choice of orbitals often changes a share by 10 to 60% of itself, and typically moves a centre by 0.1 eV, or by 0.3 for an early metal's d and 0.7 for a metal's p."}, "notes": ["Our DFT code projects the states on free atoms' orbitals, made orthogonal by Löwdin's method, and our own script averages over energy, so counts and shares are approximate.", "A shell's centre is the mean energy of the middle 80% of its filled states, over all its element's atoms, and its marks are the means around their 10% and 90% points. Its count includes its share of the bonds, so a formally empty shell has one too.", "Energies are from the Fermi level, and states are counted down to −12 eV, or −17 for Nb 4d. A shell may have gaps between its marks, so its centre is a mean and needn't be a level. Weight in a distant band can pull a mark far out, and the centre too.", "Densities of states are of both spins, and are converged to about 5%, except beside narrow peaks and in dips. Those at the Fermi level are averaged over about 0.1 eV, so beside a steep edge they take in its tail.", "The rest of the states lies in shells that aren't named, such as most elements' outer s, or in no orbital, as between the atoms. Most metals' empty p shells aren't projected on, so their neighbours' counts and shares take in part of that weight."], "structure": {"cell": {"a": 6.234}, "sites": [["Mg", "4a", 0, 0, 0], ["Nb", "4b", 0.5, 0.5, 0.5], ["Ru", "4c", 0.25, 0.25, 0.25], ["Rh", "4d", 0.75, 0.75, 0.75]], "relaxed_in": "r²SCAN", "starting_structure": "a calculated one from the Open Quantum Materials Database"}, "values": {"filled_shells": {"Nb 4d": {"electrons_per_atom": 4.1, "centre_eV": -3.31, "lower_mark_eV": -5.0, "upper_mark_eV": -1.1}, "Ru 4d": {"electrons_per_atom": 7.6, "centre_eV": -2.66, "lower_mark_eV": -4.6, "upper_mark_eV": -1.3}, "Rh 4d": {"electrons_per_atom": 8.4, "centre_eV": -3.38, "lower_mark_eV": -4.8, "upper_mark_eV": -1.6}}, "states_at_the_fermi_level_per_eV_per_atom": 0.11, "mean_states_per_eV_per_atom_in_ranges_from_the_fermi_level": {"−1.5 to 0 eV": 0.49, "−0.3 to 0 eV": 0.079, "0 to 0.3 eV": 0.22, "0 to 1.5 eV": 0.8}, "shares_at_the_fermi_level_percent": {"Ru 4d": 30, "Rh 4d": 29, "Nb 4d": 28, "the rest": 13}, "states_at_the_fermi_level_per_eV_per_atom_of_its_element": {"Nb 4d": 0.12, "Ru 4d": 0.13, "Rh 4d": 0.12}}, "ground_state": {"method": "r²SCAN", "program": "our DFT code", "energy_above_hull_meV_per_atom": 2, "magnetic_order": "none"}, "notes_on_the_results": {"notes": ["Within 1.5 eV of the Fermi level the density of states, per eV and atom and averaged over about 0.1 eV, is highest (1.57) at +1.05 eV. It stays above half of that from +0.43 to +1.23 eV. Within 1.5 eV of the Fermi level it is lowest (0.070) at −0.10 eV."]}, "run_times": {"this_property": ["Our DFT code, r²SCAN single point with density of states (4 atoms, 10×10×10 k-mesh, 18×18×18 k-mesh for the density of states): 19 s on 4 vCPUs (AMD EPYC)."]}}